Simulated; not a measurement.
{"formula": "Na3PdCr2Se6", "space_group": "C2/m", "property": "band gap", "method": {"name": "HSE06, without phonons or spin–orbit coupling", "program": "dft", "known_error": "In our tests on 44 magnetic insulators of 3d metals, HSE06 missed the measured gap, mostly an edge of absorption, by 0.7 eV on average, and was usually too wide."}, "notes": ["The least direct gap is taken within one spin.", "HSE06's band edges were sought on its k-mesh, at points where the ground state's bands lie at or near their edges, and where its own levels pointed to a narrower gap. So a place that symmetry doesn't fix is usually taken from those bands, and is only rough.", "HSE06 can open a false gap in a magnetic chalcogenide, pnictide or intermetallic compound of V, Cr, Fe, Co or Ni that is really a metal, or make a real gap far too wide: in one of our tests three times the measured one.", "Coordinates of k are in the reciprocal axes of the conventional cell.", "The remaining notes are on the crystal's structure and ground state.", "r²SCAN can choose the wrong magnetic order, or give one to a crystal that really has none."], "caution": "The crystal's structure or ground state is in some doubt; see the notes after the results.", "values": {"band_gap_eV": 0.71, "gap_type": "between opposite spins", "valence_top_at": "near k = (0.19, 0.8, −0.2)", "conduction_bottom_at": "near k = (0.25, 0.75, 0.24)", "least_direct_gap_eV": 0.84, "least_direct_gap_at": "near k = (0.13, 0.63, −0.24)"}, "structure": {"cell": {"a": 6.524, "b": 11.415, "c": 7.08, "beta": 107.61}, "sites": [["Na", "2a", 0, 0, 0], ["Na", "4g", 0, 0.3371, 0], ["Pd", "2d", 0, 0.5, 0.5], ["Cr", "4h", 0, 0.1676, 0.5], ["Se", "4i", 0.2331, 0, 0.6973], ["Se", "8j", 0.2391, 0.3299, 0.7046]], "relaxed_in": "r²SCAN", "starting_structure": "a calculated one from the Alexandria database"}, "ground_state": {"method": "r²SCAN", "program": "dft", "energy_above_hull_meV_per_atom": 44, "band_gap_eV": 0.16, "magnetic_order": "ferrimagnetic"}, "notes_on_the_results": {"notes": ["The valence top is in the minority spin, and the conduction bottom in the other.", "The remaining notes are on the crystal's structure and ground state.", "A distortion to a lower symmetry strains the crystal by up to 1.1% and shifts atoms by up to 0.07 Å, which is averaged out in the structure that is given.", "Calculated moments can open a gap as narrow as this crystal's in one that is really a metal, as r²SCAN's do in TaSe₂, though a real gap may also be wider."]}, "run_times": {"this_property": ["HSE06 single point with band energies, 4 runs (12 atoms, 40 k-points, spin-polarised): from 59 s (bands at 13 k-points) to 2.3 min (bands at 15 k-points) on 16 vCPUs (Intel Xeon), summing to 5.9 min.", "PBEsol+U single point, 6 runs (12 atoms, 12 k-points, spin-polarised): 6 to 16 s each on 4 vCPUs (Intel Xeon), summing to 55 s.", "PBEsol+U search for the lowest filling of the orbitals (12 atoms, 12 k-points, spin-polarised, light settings): 43 s on 4 vCPUs (Intel Xeon).", "Together these used 1.7 vCPU-hours."]}}